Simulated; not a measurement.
{"formula": "Cs2SiSe4", "space_group": "C2/m", "property": "refractive index and optical absorption", "method": {"name": "r²SCAN+rVV10 by independent particles, moved to HSE06's gap, without excitons, local fields, phonons or spin–orbit coupling", "program": "dft", "known_error": "In our tests on 54 crystals with direct gaps over 1.2 eV, it missed the refractive index measured below the gap by 3% on average, while Abbe numbers were about a quarter too high, and absorption near the edge was often only half the measured."}, "notes": ["Local fields, which are strong in a molecule or a molecular ion, would lower the index most along its bonds, and can halve the birefringence.", "The onsets share the error of HSE06's gap. In our tests on 150 semiconductors to which it gave 1 to 4 eV, HSE06 missed the measured gap by 0.3 eV on average, and was up to about 1 eV too narrow in ionic ones.", "Coordinates of k are in the reciprocal axes of the conventional cell.", "The remaining notes are on the crystal's structure and ground state.", "The gap in r²SCAN+rVV10 is typically 20 to 30% too narrow, by our tests."], "structure": {"cell": {"a": 15.162, "b": 7.577, "c": 10.027, "beta": 121.97}, "sites": [["Cs", "4i", 0.0878, 0, 0.3522], ["Cs", "4i", 0.3407, 0, 0.2186], ["Si", "4i", 0.3435, 0, 0.7997], ["Se", "4i", 0.1869, 0, 0.7687], ["Se", "4i", 0.3731, 0, 0.6072], ["Se", "8j", 0.0887, 0.2554, 0.0361]], "relaxed_in": "r²SCAN+rVV10", "starting_structure": "a measured one from the Crystallography Open Database"}, "values": {"refractive_index_at_long_wavelengths": 2.13, "electronic_permittivity": 4.54, "refractive_index_at_589_nm": 2.26, "refractive_index_at_589_nm_by_polarisation": {"along b": 2.09, "at 11° from c": 2.12, "at 21° from a": 2.53}, "birefringence_at_long_wavelengths": 0.334, "birefringence_at_589_nm": 0.444, "abbe_number": 11, "onset_of_direct_absorption_at_1_per_μm_eV": 3.17, "onset_above_band_gap_eV": 0.29, "onset_of_direct_absorption_at_10_per_μm_eV": 3.36, "direct_absorption_at_589_nm_per_μm": 0, "efficiency_of_an_ideal_solar_cell_0.5_μm_thick_by_direct_absorption_percent": 3.5}, "ground_state": {"method": "r²SCAN+rVV10", "program": "dft", "energy_above_hull_meV_per_atom": 0, "magnetic_order": "none"}, "notes_on_the_results": {"notes": ["Every transition is moved up by 0.65 eV, which makes the least direct gap 2.90 eV, as in HSE06. That is also its band gap, to within 0.02 eV.", "The transition across r²SCAN+rVV10's least direct gap, at the zone-boundary point k = (1, 0, −0.5), is forbidden or nearly so: its Kane energy 2|p|²/m is under 0.01 eV. The first transition at that point whose mean Kane energy is 1 eV or more lies 0.68 eV higher.", "Some polarisation reaches 1 per μm at 2.98 eV, and at 3.33 eV all of them do, a spread of 0.35 eV. The first polarisation lies along b and the last at 3° from c, 90° apart. In between, the strongest absorption falls back to 1.3 per μm, at 3.16 eV.", "Up to 10 eV, the mean ε₂, smoothed, has peaks of 4.8 at 3.7 eV, 5.8 at 5.5 eV, 6.1 at 7.2 eV and 7.0 at 7.7 eV.", "Sunlight (AM1.5G) offers 2.5 mA/cm² above the band gap of 2.88 eV, of which a film 500 nm thick on a mirror, with no reflection at its front, absorbs 1.5. With only the radiative loss of a perfect absorber with that gap, a film's efficiency would be 3.5%."]}, "run_times": {"this_property": ["HSE06 single point with band energies (14 atoms, 3×3×3 k-mesh, bands at 5 k-points): 34 s on 16 vCPUs (AMD EPYC).", "r²SCAN+rVV10 single point with independent-particle optics, 2 runs (14 atoms, 36 k-points): 51 s (1 k-point for the optics, 29 empty bands) and 13 min (84 empty bands) on 4 vCPUs (AMD EPYC).", "Together these used 65 vCPU-minutes."]}}